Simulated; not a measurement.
{"formula": "Ba3LaY2Te6", "space_group": "C2/m", "property": "electric field gradients and quadrupole couplings", "method": {"name": "r²SCAN+rVV10", "program": "dft", "known_error": "In our tests on 74 crystals, 83 quadrupole couplings of various elements lay typically 10% from the measured ones, and within 25% four times in five, though small ones can be far off."}, "notes": ["The gradients are for atoms at rest. Vzz is the tensor's principal value of largest size. A coupling is the size of eQVzz/h, for the isotope's tabulated quadrupole moment Q (Stone, IAEA, INDC(NDS)-0833, 2021). A site's number counts its element's sites in the structure's order.", "Spin–orbit coupling is left out, which can move the gradients at and beside Te. In our tests it moved some heavy elements' by next to nothing, and Bi's in Bi₂Se₃ by over half."], "values": {"sites": {"Ba1": {"Vzz_1e21_V_per_m2": -3.68, "asymmetry": 0.21, "isotope": "137Ba", "quadrupole_coupling_size_MHz": 21.0, "highest_NQR_line_MHz": 10.6}, "Ba2": {"Vzz_1e21_V_per_m2": -2.85, "asymmetry": 0.4, "isotope": "137Ba", "quadrupole_coupling_size_MHz": 16.2, "highest_NQR_line_MHz": 8.34}, "La": {"Vzz_1e21_V_per_m2": 1.07, "asymmetry": 0.48, "Vzz_axis": "at 67° to its shortest bond (to Te)", "isotope": "139La", "quadrupole_coupling_size_MHz": 5.33, "highest_NQR_line_MHz": 1.11}, "Y": {"Vzz_1e21_V_per_m2": 0.2, "asymmetry": 0.21}, "Te1": {"Vzz_1e21_V_per_m2": -3.95, "asymmetry": 0.4}, "Te2": {"Vzz_1e21_V_per_m2": -3.81, "asymmetry": 0.32}}}, "structure": {"cell": {"a": 7.968, "b": 13.794, "c": 8.242, "beta": 108.83}, "sites": [["Ba", "2a", 0, 0, 0], ["Ba", "4g", 0, 0.3376, 0], ["La", "2d", 0, 0.5, 0.5], ["Y", "4h", 0, 0.1679, 0.5], ["Te", "4i", 0.2286, 0, 0.7181], ["Te", "8j", 0.2462, 0.3282, 0.7224]], "relaxed_in": "r²SCAN+rVV10", "starting_structure": "a calculated one from the Alexandria database"}, "ground_state": {"method": "r²SCAN+rVV10", "program": "dft", "energy_above_hull_meV_per_atom": 30, "magnetic_order": "none"}, "notes_on_the_results": {"notes": ["At Ba1, Ba2, Y, Te1 and Te2, a coarser mesh of k-points may change the gradient by up to a quarter, or by 0.04 × 10²¹ V/m² where it is small."]}, "run_times": {"this_property": ["r²SCAN+rVV10 single point with electric field gradients, 2 runs (12 atoms): 21 s (240 k-points) and 37 s (8×8×8 k-mesh) on 16 vCPUs (AMD EPYC)."]}}